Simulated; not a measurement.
{"fragment": "SiH2CH3", "formula": "SiCH5", "face": "HfSi(210)", "about": "Part of a network of reactions for the thermal atomic layer deposition of HfSi on itself. The slab was cut from the crystal at rev-vdW-DF2's lattice (a = 6.878, b = 3.778, c = 5.234 Å), and is 6.0 Å thick, with its lowest 42% of atoms held and Si outermost. In rev-vdW-DF2 it had the lowest surface energy of 39 endings of 9 low-index faces that aren't polar, each in its smallest cell, at chemical potentials midway between those of the film's equilibria with its two neighbouring solids. In rev-vdW-DF2's tests of this slab with Cl, CO and an adatom, a finer k-mesh than the energies' moved an energy of adsorption by up to 0.004 eV (0.2%), a wider cell (where the site was the same) by 0.009 eV (0.5%), and more held layers by 0.07 eV (4.1%), where the percentages are of those energies' mean size.", "method": "Plane-wave PAW DFT. rev-vdW-DF2 made the structures and vibrations, from starts that learned potentials proposed, and r²SCAN+rVV10, optB88-vdW and RPBE are single points on those structures. optB88-vdW is close kin to rev-vdW-DF2, so their agreement shows little, and RPBE has no dispersion, so it binds large fragments too weakly. A star marks what is adsorbed. Each fragment is alone in its cell on a clean face, where a film that grows is crowded and rough. Energies are electronic, with no zero-point energy unless they say so. The slab is Hf24Si24, with its lowest 20 atoms held, in a cell of 1.07 nm² by 22.5 Å, with a dipole correction. Its k-mesh is 2×2 shifted for structures and 3×3 for energies, which are extrapolated from a Gaussian smearing of 0.2 eV. Each energy had a search for lower electronic states. rev-vdW-DF2's also tested for a magnet, and the other methods have spin only where it found one. Free molecules and solids were relaxed in rev-vdW-DF2 too, in cells and meshes of their own, and each method has one cutoff for them and the slab. Atoms count as bonded within 1.22 times the sum of their covalent radii plus 0.1 Å, and hollows of different stacking aren't told apart. Wavenumbers are with the slab held still, so by the reduced mass the stretch of a bond to one of its atoms is too low, by up to about half where that atom is much the lighter.", "search": "The learned potential PET-MAD relaxed 40 starts, which were made by docking it at random sites. It then tried 16 changes to the lowest. Another learned potential relaxed 96 more starts. DFT relaxed 5 of the proposed structures.", "known_errors": ["Against 9 binding energies of H, O and small molecules on Ru, Rh and Ir, derived from measurements, the mean absolute error was 0.33 eV (29% of the mean size) in rev-vdW-DF2, 0.49 (43%) in r²SCAN+rVV10, 0.33 (29%) in optB88-vdW and 0.29 (25%) in RPBE. In rev-vdW-DF2, all of them were too strong. RPBE's error is mostly that of NH₃ and two alkanes, which it binds too weakly or not at all. In rev-vdW-DF2, 7 differences between them of over 0.2 eV (0.61 on average) were 25% off, and 100% had the right sign. So rev-vdW-DF2 missed our pass mark (0.2 eV and 25%, with differences under 50% off and 85% right in sign). Trends between faces are barely tested. No measured case had a halogen, a precursor or a large ligand, or was on Mo or a compound.", "A random 75 early fragments were searched again, about three times as hard and from another seed. In rev-vdW-DF2 that found a state over 0.1 eV lower (3% of a mean formation energy) in 6 of them, by at most 0.8 eV. The larger ones among them had had about 50 to 65 starts on PET-MAD, where later ones have 112."], "first_starts_that_became_something_else_on_PET-MAD": {"SiHCH3* + H*": 1}, "formation_energy_eV": {"reaction": "CH4(g) + SiH4(g) → SiH2CH3* + 1.5 H2(g)", "rev-vdW-DF2": -0.89, "r²SCAN+rVV10": -0.95, "optB88-vdW": -0.79, "RPBE": -0.15, "range": "0.80 eV, 115% of their mean size (0.16 eV without RPBE)", "signs": "agree"}, "in_rev-vdW-DF2": {"bonded": "Si to 2 Hf and 1 Si; H to 1 Hf (×2)", "bonds_to_the_slab_Å": {"Si5–Si(s)": [2.35], "Si5–Hf(s)": [2.76, 2.81], "H6–Hf(s)": [2.12], "H7–Hf(s)": [2.07]}, "own_bonds_Å": {"C1–H2": 1.1, "C1–H3": 1.1, "C1–H4": 1.1, "C1–Si5": 1.88, "Si5–H6": 1.58, "Si5–H7": 1.59}, "bader_charge_e": -0.42, "bader_charges_e": {"C1": -0.71, "H2": 0.03, "H3": 0.03, "H4": 0.03, "Si5": 1.55, "H6": -0.68, "H7": -0.67}, "work_function_eV": {"clean": 4.4, "with_it": 3.93}, "d_band_centre_of_the_bonded_atoms_when_clean_eV": 1.42, "largest_move_of_a_slab_atom_Å": 0.17, "wavenumbers_cm-1": "87 96 152 163 235 273 482 530 694 740 752 1139 1206 1229 1401 1402 1560 1644 2943 3023 3035", "poses_and_their_eV_above_it_on_the_structures_mesh": [["Si to 2 Hf and 1 Si; H to 1 Hf (×2)", 0.0], ["Si to 2 Hf and 1 Si; H to 1 Hf (×2)", 0.03], ["Si to 2 Hf; H to 1 Hf", 0.26], ["Si to 3 Hf and 1 Si; H to 1 Hf (×2)", 0.27], ["Si to 2 Hf and 1 Si; H to 1 Hf", 0.34]], "structure_Å": "C1 0.00 0.00 3.29; H2 -0.83 0.31 3.94; H3 0.80 0.75 3.35; H4 0.39 -0.96 3.65; Si5 -0.59 -0.16 1.51; H6 -1.67 -1.30 1.61; H7 -1.19 1.29 1.23; Hf(s) -0.91 1.29 -0.82; Hf(s) -1.55 -1.97 -0.40; Si(s) 0.99 -0.95 -0.04"}, "run_times": ["a search for a fragment's poses with the learned potential PET-MAD (55 atoms): 121 s on 16 vCPUs (Intel Xeon).", "relaxations with a learned potential, and not DFT (55 atoms): 13 s on one shared H100.", "rev-vdW-DF2 relaxation of a slab, 6 runs (48 to 55 atoms): 69 to 276 s each on 16 vCPUs (AMD EPYC, Intel Xeon).", "rev-vdW-DF2 single point on a slab, with a search for lower electronic states, 3 runs (48 to 55 atoms): 25 to 574 s each on 16 vCPUs (Intel Xeon).", "r²SCAN+rVV10 single point on a slab, with a search for lower electronic states, 2 runs (48 to 55 atoms): 90 to 129 s each on 16 vCPUs (AMD EPYC).", "optB88-vdW single point on a slab, with a search for lower electronic states, 2 runs (48 to 55 atoms): 50 to 61 s each on 16 vCPUs (AMD EPYC, Intel Xeon).", "RPBE single point on a slab, with a search for lower electronic states, 2 runs (48 to 55 atoms): 24 to 51 s each on 16 vCPUs (AMD EPYC).", "rev-vdW-DF2 force constants of an adsorbate by finite differences in the DFT code, 2 runs (55 atoms): 331 to 332 s each on 16 vCPUs (AMD EPYC)."]}